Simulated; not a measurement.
{"formula": "Li2O2", "space_group": "Immm", "property": "refractive index and optical absorption", "method": {"name": "r²SCAN by independent particles, moved to HSE06's gap, without excitons, local fields, phonons or spin–orbit coupling", "program": "dft", "known_error": "In our tests on 54 crystals with direct gaps over 1.2 eV, it missed the refractive index measured below the gap by 3% on average, while Abbe numbers were about a quarter too high, and absorption near the edge was often only half the measured."}, "notes": ["Local fields, which are strong in a molecule or a molecular ion, would lower the index most along its bonds, and can halve the birefringence.", "Coordinates of k are in the reciprocal axes of the conventional cell.", "The remaining notes are on the crystal's structure and ground state.", "The gap in r²SCAN is typically 20 to 30% too narrow, by our tests."], "caution": "The crystal's structure or ground state is in some doubt; see the notes after the results.", "values": {"refractive_index_at_long_wavelengths": 1.6, "electronic_permittivity": 2.55, "refractive_index_at_589_nm": 1.61, "refractive_index_at_589_nm_by_polarisation": {"along a": 1.52, "along b": 1.8, "along c": 1.5}, "birefringence_at_long_wavelengths": 0.295, "birefringence_at_589_nm": 0.308, "abbe_number": 61, "onset_of_direct_absorption_at_1_per_μm_eV": 4.64, "onset_above_band_gap_eV": 0.55, "onset_of_direct_absorption_at_10_per_μm_eV": 9.31, "direct_absorption_at_589_nm_per_μm": 0, "efficiency_of_an_ideal_solar_cell_0.5_μm_thick_by_direct_absorption_percent": 0.0}, "structure": {"cell": {"a": 3.053, "b": 4.148, "c": 5.325}, "sites": [["Li", "4i", 0, 0, 0.2821], ["O", "4g", 0, 0.3184, 0]], "relaxed_in": "r²SCAN", "starting_structure": "a guess, made by putting other elements into another crystal's structure, and relaxing or resizing it with learned potentials"}, "ground_state": {"method": "r²SCAN", "program": "dft", "energy_above_hull_meV_per_atom": 51, "magnetic_order": "none"}, "notes_on_the_results": {"notes": ["Every transition is moved up by 1.60 eV, which makes the least direct gap 4.60 eV, as in HSE06. The band gap in HSE06 is 4.08 eV, and without phonons nothing is absorbed between the two.", "The transition across r²SCAN's least direct gap, at a point near k = (0, 0.52, 0), is weak: its Kane energy 2|p|²/m is 0.20 eV, as a mean over polarisations (0.60 along a, 0.00 along b and 0.00 along c). No transition at that point up to 3.0 eV higher has a mean Kane energy of 1 eV.", "Some polarisation reaches 1 per μm at 4.60 eV, and at 5.51 eV all of them do, a spread of 0.90 eV. By axis, it is first reached at 4.60 eV along a, 5.51 eV along b and 5.35 eV along c.", "Up to 12 eV, the mean ε₂, smoothed by 0.1 eV, has peaks of 0.17 at 4.9 eV and 6.3 at 9.9 eV.", "The onsets share the error of HSE06's gap. In our tests on crystals other than halides to which it gave 4 to 6 eV, HSE06 missed 14 measured band gaps by 0.4 eV on average, nearly always too narrow, and 28 edges of absorption by as much, either way.", "The remaining notes are on the crystal's structure and ground state.", "The crystal lies 51 meV per atom above another structure of this formula, one from the Materials Project in space group P6_3/mmc."]}, "run_times": {"this_property": ["HSE06 single point with band energies (4 atoms, 360 k-points, bands at 2 k-points): 6 s on 16 vCPUs (AMD EPYC).", "r²SCAN single point with independent-particle optics (4 atoms, 576 k-points, 288-point k-mesh for the optics, 19 bands, k·p interpolation between the k-points): 15 s on 4 vCPUs (AMD EPYC).", "r²SCAN single point with independent-particle optics (4 atoms, 576 k-points, 1 k-point for the optics, 7 empty bands): 4 s on 4 vCPUs (AMD EPYC).", "Together these used 2.9 vCPU-minutes."]}}